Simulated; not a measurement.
{"reaction": "[TaO(OH)₃(H₂O)₂] + C₇H₆O₂ ⇌ [Ta(C₇H₅O₂)(OH)₄(H₂O)] + H₂O", "what": "Exchange of hydroxide, oxide or water for C₇H₆O₂, to give Ta(V) with 1 × benzoate, at a net charge of 0", "ligand": {"name": "benzoate", "as_a_neutral_molecule": "C₇H₆O₂", "SMILES_without_its_movable_protons,_and_with_its_donors_numbered": "[O-:1]C(c1ccccc1)=[O:2]"}, "about": "An equilibrium in water at 25 °C and infinite dilution, of the sort that decides what wet etches, cleans and polishes dissolve and keep in solution. A complex here has one central atom, and is given in its lowest form found, with whatever number of bound waters that has. Ions and ligands are crossed to fill series, so many of these species would really precipitate, polymerise or react further, or form too slowly to be seen, and none of that is considered.", "series": ["Exchange of hydroxide, oxide or water for C₇H₆O₂, to give M(V) with 1 × benzoate, at a net charge of 0", "Exchange of hydroxide, oxide or water for L, with a charge of 0, to give Ta(V) with 1 × L, at a net charge of 0", "Exchange of hydroxide, oxide or water for C₇H₆O₂, to give Ta(V) with n × benzoate, at a net charge of 0", "Exchange of hydroxide, oxide or water for C₇H₆O₂, to give Ta(V) with 1 × benzoate, at a net charge of q"], "method": {"solvent": "There are two models of the water, both inside a continuum. The fuller one gives each solute 12 explicit outer waters, beyond any that are bound to its centre. The other has no outer waters. The continuum has no hydrogen bonds, and hydrates small or highly charged ions too weakly, so without outer waters a reaction that neutralises charge is often too favourable by many powers of ten.", "structures": "The learned potential OrbMol-v2, with a cheap continuum and corrections from DFT, searched the number of bound waters, the donors, the protons' places, the shape and the conformation. The lowest forms were then relaxed in B3LYP-D4 by PySCF, in C-PCM water with SMD's radii, with def2-SVP on H to F, def2-TZVP on heavier atoms (less the main groups' f functions), and diffuse functions on N, chalcogens and halogens. They were ranked by their free energy in ωB97M-V, the main method, less 8 kJ/mol for each bound water, which is our estimate of its gain from outer waters. The lowest was given outer waters, as were any close second and any likely form with one or two more bound waters, which may last only among outer ones. The lowest of those was then taken, by that method and the potential's vibrations, or by DFT's own where those were in doubt. It's used in every method. The model with no outer waters uses the form from which that cluster was begun, which needn't be its own lowest. Except under its clusters, a species is described below as it is with no outer waters.", "outer_waters": "The learned potential searched about 250 arrangements of the outer waters on that form, and B3LYP-D4 relaxed the whole of the likeliest cluster in which the solute keeps its protons and ligands. Its vibrations are from one-sided differences of DFT's forces, less the potential's estimate of their anharmonic error. A solute X has the chemical potential of X(H₂O)₁₂, less that of (H₂O)₁₂ at a twelfth of the liquid's concentration. One minimum so stands for the liquid's many arrangements. Bound waters may come off as it relaxes, which leaves more than 12 outer ones, and those further ones are subtracted at water's own chemical potential. The solute's conformation isn't searched again among the waters, so it may keep an inner hydrogen bond that they would really open. A free ligand, or an ion with only water's ligands, usually has the mean of two or three independent searches. Any CCSD(T) value with outer waters is ωB97M-V's, plus what CCSD(T) changes in the reaction without them, in which each proton is for this counted as H₃O⁺ less H₂O. There is none if a species has another form among the waters.", "free_energies": "All methods share the terms for nuclear motion: a rigid rotor with B3LYP-D4's unscaled harmonic vibrations, from differences of its forces, with Grimme's free-rotor entropy for modes under about 100 cm⁻¹. Small imaginary wavenumbers, which waters' nearly free turns often give, count as real. The terms include the spin's multiplicity and the symmetry number, which for a complex and its clusters is that of its donors on the nearest ideal polyhedron, halved if it's chiral and its ligand isn't. A linear complex has the whole molecule's, if that is larger. Other forms, conformers and orbital degeneracy aren't counted. Solutes are at 1 mol/L, and water is the pure liquid.", "stand_ins": "So it searched again, with a closed-shell element standing in for the centre, for the outer waters of [TaO(OH)₃(H₂O)₂], and for the outer waters of [Ta(C₇H₅O₂)(OH)₄(H₂O)]. DFT relaxed both results with the real element, and the second was taken if it was clearly lower or a new form.", "energies": "Final energies are single points by PySCF, in the def2-TZVPD basis with density fitting, in SMD's continuum of water at 25 °C, with SMD18's radii for Br and I and at least 2 Å for each metal. Elements past Kr have def2's scalar-relativistic core potentials, and there is no other relativity, no spin–orbit coupling and no counterpoise correction. The second continuum is C-PCM, with 1.2 times the van der Waals radii (1.32 Å for H, and at least 2.4 Å for metals) and no surface tensions. The values in a vacuum are on the same structures. There most ions with two or more negative charges don't bind their last electrons, which only the basis holds in.", "water": "With outer waters, a water molecule's chemical potential is the step from (H₂O)₁₂ to (H₂O)₁₃, by the means of about 16 searches of each. Without them, it's that of one molecule in the continuum, at 55.34 mol/L.", "properties": "Charges, spins and Wiberg's bond orders are of ωB97M-V's orbitals in SMD, in intrinsic atomic orbitals that are built on the free atoms' Hartree–Fock orbitals. The frontier levels are that calculation's too, where the lowest empty one is often a diffuse state, and the dipole is about the centre of mass.", "tests": "Of 464 species that were searched again with twice the starts, 13 came out over 14 kJ/mol lower with outer waters, which is 2.5 powers of ten in a constant, and 13 as much higher. The largest fall was 25 kJ/mol. Of 925 searches of outer waters on ions that had several, 1 ended over 25 kJ/mol above their middle one, or the lower of two. Such a stray is left out, but wouldn't be noticed in a complex with a ligand, which nearly always has only one. In 189 reactions with no outer waters, ωB97M-V/def2-QZVPPD was 2.9 kJ/mol from the main method on average (4.2% of their free energies' mean size). In 189 reactions with no outer waters, ωB97M-V by Psi4 was 0.9 kJ/mol from the main method on average (1.3% of their free energies' mean size).", "runs": "The runs below include those on rival forms, whose warnings needn't apply to the forms that are used."}, "results": [{"model": "with 12 outer waters", "equation": "[TaO(OH)₃(H₂O)₂] + C₇H₆O₂ ⇌ [Ta(C₇H₅O₂)(OH)₄(H₂O)] + H₂O", "known_error": "We found too few measured constants of this sort to check it. As a rough guide, this is the check of our binding constants. Against 553 binding constants that were measured, or follow from measured constants, ωB97M-V's values with 12 outer waters were 2.5 powers of ten off on average (50% of their mean size), with a mean error of +1.8.", "scatter": "Independent searches of one solute's outer waters scatter by about 6 kJ/mol, which here is a standard deviation of about 1.4 in the value.", "log₁₀ K of exchange": {"ωB97M-V": 2.9, "PBE0-D3(BJ)": 3.1, "r²SCAN-D4": 2.7}, "agreement": "The 3 methods agree in sign, and span 0.4, or 14% of ωB97M-V's value. They share the structures and the model of the water, whose errors aren't in that spread."}, {"model": "with no outer waters", "equation": "[TaO(OH)₃(H₂O)₂] + C₇H₆O₂ ⇌ [Ta(C₇H₅O₂)(OH)₄(H₂O)] + H₂O", "known_error": "We found too few measured constants of this sort to check it. As a rough guide, this is the check of our binding constants. Against 553 binding constants that were measured, or follow from measured constants, ωB97M-V's values with no outer waters were 9.3 powers of ten off on average (185% of their mean size), with a mean error of +9.3.", "log₁₀ K of exchange": {"ωB97M-V": 4.8, "PBE0-D3(BJ)": 5.4, "r²SCAN-D4": 5.6, "LC-ωPBE-D3(BJ)": 5.7}, "agreement": "The 4 methods agree in sign, and span 0.9, or 19% of ωB97M-V's value. They share the structures and the model of the water, whose errors aren't in that spread.", "in_another_continuum": {"ωB97M-V in C-PCM": 7.2}}], "free_energy's_parts_kJ_per_mol": {"ωB97M-V energy in a vacuum": -185.8, "ωB97M-V SMD solvation": 140.0, "B3LYP-D4 nuclear motion, with spin and symmetry": 18.5, "total with no outer waters": -27.3, "ωB97M-V change to the model with outer waters": 10.5, "total with 12 outer waters": -16.8}, "species": [{"species": "[TaO(OH)₃(H₂O)₂]", "spin": "singlet", "coordination_number": 6, "shape": "distorted octahedral", "opposite_each_other": ["H₂O and O", "H₂O and OH", "OH and OH"], "bonds_to_the_centre": [{"donor": "O", "B3LYP-D4_lengths_Å": [1.771], "ωB97M-V_bond_orders": [1.7]}, {"donor": "OH", "B3LYP-D4_lengths_Å": [1.96, 1.98, 1.981], "ωB97M-V_bond_orders": [0.83, 0.78, 0.77]}, {"donor": "H₂O", "B3LYP-D4_lengths_Å": [2.268, 2.445], "ωB97M-V_bond_orders": [0.3, 0.19]}], "ωB97M-V_charges_e": {"Ta": 1.89, "OH, on average": -0.46, "H₂O, on average": 0.16, "O": -0.81}, "most_positive_proton": {"on": "O", "ωB97M-V_charge_e": 0.441, "B3LYP-D4_bond_length_Å": 0.971}, "ωB97M-V_levels_eV": {"highest filled": -10.552, "lowest empty": 0.612}, "ωB97M-V_dipole_D": 18.75, "ωB97M-V_SMD_solvation_energy_kJ_per_mol": -246.6, "B3LYP-D4_zero_point_energy_kJ_per_mol": 237.2, "symmetry_number": 1, "searched": {"relaxations by the learned potential": 264, "constitutions ranked by DFT": 14, "forms that DFT began to relax": 7}, "other_forms": [{"form": "[Ta(OH)₅(H₂O)]", "spin": "singlet", "shape": "octahedral", "donors": {"OH": 5, "H₂O": 1}, "free_energy_above_it_with_no_outer_waters_kJ_per_mol": {"ωB97M-V": -6.3, "PBE0-D3(BJ)": -4.6, "r²SCAN-D4": -7.1, "LC-ωPBE-D3(BJ)": -8.1}}, {"form": "[Ta(OH)₅]", "spin": "singlet", "shape": "trigonal bipyramidal", "donors": {"OH": 5}, "free_energy_above_it_with_no_outer_waters_kJ_per_mol": {"ωB97M-V": 4.1, "PBE0-D3(BJ)": -0.4, "r²SCAN-D4": 3.8, "LC-ωPBE-D3(BJ)": -0.5}}], "forms_compared_with_outer_waters": {"about": "Each is from its own search, and as DFT left it. Their free energies are by ωB97M-V and the learned potential's vibrations, and are unsure by about 10 kJ/mol. ", "forms": [{"form": "[TaO(OH)₃(H₂O)₂]", "spin": "singlet", "shape": "octahedral", "donors": {"OH": 3, "H₂O": 2, "O": 1}, "free_energy_kJ_per_mol": 0}, {"form": "[Ta(OH)₅(H₂O)]", "spin": "singlet", "shape": "octahedral", "donors": {"OH": 5, "H₂O": 1}, "free_energy_kJ_per_mol": 1}]}, "its_clusters_with_outer_waters": [{"hydrogen_bonds_given_to_the_outer_waters": 6, "hydrogen_bonds_taken_from_them": 4, "ωB97M-V_charge_on_them_e": 0.1, "B3LYP-D4_bonds_to_the_centre_Å": {"O": [1.796], "OH": [1.96, 1.962, 2.007], "H₂O": [2.196, 2.381]}, "ωB97M-V_chemical_potential_less_that_with_no_outer_waters_kJ_per_mol": -24.8}, {"hydrogen_bonds_given_to_the_outer_waters": 7, "hydrogen_bonds_taken_from_them": 6, "ωB97M-V_charge_on_them_e": 0.1, "B3LYP-D4_bonds_to_the_centre_Å": {"O": [1.787], "OH": [1.928, 1.988, 2.009], "H₂O": [2.242, 2.423]}, "ωB97M-V_chemical_potential_less_that_with_no_outer_waters_kJ_per_mol": -14.5}]}, {"species": "C₇H₆O₂", "spin": "singlet", "the_ligands'_movable_protons_are_on": {"carboxyl O": 1}, "most_positive_proton": {"on": "O", "ωB97M-V_charge_e": 0.432, "B3LYP-D4_bond_length_Å": 0.976}, "ωB97M-V_most_negative_donor's_charge_e": -0.6, "ωB97M-V_levels_eV": {"highest filled": -9.615, "lowest empty": 0.412}, "ωB97M-V_dipole_D": 3.24, "ωB97M-V_SMD_solvation_energy_kJ_per_mol": -26.5, "B3LYP-D4_zero_point_energy_kJ_per_mol": 302.0, "symmetry_number": 1, "searched": {"relaxations by the learned potential": 132, "constitutions ranked by DFT": 1, "forms that DFT began to relax": 2}, "its_clusters_with_outer_waters": [{"hydrogen_bonds_given_to_the_outer_waters": 1, "hydrogen_bonds_taken_from_them": 3, "ωB97M-V_charge_on_them_e": 0.01, "ωB97M-V_chemical_potential_less_that_with_no_outer_waters_kJ_per_mol": 5.7}, {"hydrogen_bonds_given_to_the_outer_waters": 1, "hydrogen_bonds_taken_from_them": 1, "ωB97M-V_charge_on_them_e": 0.06, "ωB97M-V_chemical_potential_less_that_with_no_outer_waters_kJ_per_mol": 15.4}, {"hydrogen_bonds_given_to_the_outer_waters": 1, "hydrogen_bonds_taken_from_them": 1, "ωB97M-V_charge_on_them_e": 0.07, "ωB97M-V_chemical_potential_less_that_with_no_outer_waters_kJ_per_mol": 18.0}]}, {"species": "[Ta(C₇H₅O₂)(OH)₄(H₂O)]", "spin": "singlet", "coordination_number": 6, "shape": "distorted octahedral", "opposite_each_other": ["H₂O and OH", "OH and OH", "OH and carboxyl O of C₇H₅O₂"], "bonds_to_the_centre": [{"donor": "carboxyl O of C₇H₅O₂", "B3LYP-D4_lengths_Å": [2.096], "ωB97M-V_bond_orders": [0.5]}, {"donor": "OH", "B3LYP-D4_lengths_Å": [1.921, 1.926, 1.946, 1.949], "ωB97M-V_bond_orders": [0.94, 0.94, 0.88, 0.87]}, {"donor": "H₂O", "B3LYP-D4_lengths_Å": [2.273], "ωB97M-V_bond_orders": [0.31]}], "ωB97M-V_charges_e": {"Ta": 1.99, "C₇H₅O₂": -0.55, "OH, on average": -0.39, "H₂O": 0.1}, "most_positive_proton": {"on": "O", "ωB97M-V_charge_e": 0.43, "B3LYP-D4_bond_length_Å": 0.971}, "ωB97M-V_levels_eV": {"highest filled": -9.563, "lowest empty": 0.423}, "ωB97M-V_dipole_D": 5.14, "ωB97M-V_SMD_solvation_energy_kJ_per_mol": -102.3, "B3LYP-D4_zero_point_energy_kJ_per_mol": 474.0, "symmetry_number": 1, "searched": {"relaxations by the learned potential": 176, "constitutions ranked by DFT": 23, "forms that DFT began to relax": 9}, "other_forms": [{"form": "[Ta(C₇H₅O₂)(OH)₄]", "spin": "singlet", "shape": "octahedral", "donors": {"carboxyl O of C₇H₅O₂": 2, "OH": 4}, "free_energy_above_it_with_no_outer_waters_kJ_per_mol": {"ωB97M-V": 7.0, "PBE0-D3(BJ)": 9.4, "r²SCAN-D4": 10.2, "LC-ωPBE-D3(BJ)": 7.7}}], "B3LYP-D4_harmonic_wavenumbers_cm⁻¹": "29 32 50 67 95 132 138 165 181 184 191 210 223 240 261 282 284 300 307 316 341 408 429 452 454 464 500 505 552 583 591 628 645 660 678 685 695 702 730 841 846 868 977 1012 1016 1018 1042 1042 1091 1155 1161 1183 1316 1371 1397 1472 1517 1570 1624 1642 1654 2989 3183 3193 3201 3213 3216 3782 3796 3816 3827 3830", "B3LYP-D4_atoms_Å": "Ta 0.000 0.000 0.000; O 1.633 1.308 0.129; C 2.567 1.813 -0.606; C 3.540 2.710 0.084; C 3.435 2.952 1.464; C 4.350 3.793 2.099; C 5.374 4.398 1.361; C 5.483 4.159 -0.014; C 4.571 3.318 -0.651; O 2.664 1.577 -1.828; H 2.635 2.479 2.036; H 4.264 3.978 3.172; H 6.090 5.057 1.860; H 6.283 4.631 -0.590; H 4.651 3.128 -1.723; O -1.375 -1.175 -0.647; O -0.950 1.658 -0.384; O -0.455 -0.065 1.870; O 0.592 0.048 -2.194; O 1.405 -1.339 0.137; H -1.525 -1.490 -1.550; H 1.414 0.631 -2.251; H -1.102 0.539 2.266; H -0.555 2.531 -0.521; H -0.071 0.449 -2.779; H 2.362 -1.202 0.122", "its_clusters_with_outer_waters": [{"hydrogen_bonds_given_to_the_outer_waters": 5, "hydrogen_bonds_taken_from_them": 5, "ωB97M-V_charge_on_them_e": 0.13, "B3LYP-D4_bonds_to_the_centre_Å": {"carboxyl O of C₇H₅O₂": [2.13], "OH": [1.913, 1.931, 1.933, 1.944], "H₂O": [2.266]}, "ωB97M-V_chemical_potential_less_that_with_no_outer_waters_kJ_per_mol": -5.1}], "the_first_cluster's_B3LYP-D4_atoms_Å": "Ta 0.000 0.000 0.000; O 1.906 0.949 -0.054; C 2.929 1.070 -0.812; C 4.050 1.912 -0.311; C 3.949 2.572 0.926; C 5.009 3.352 1.391; C 6.173 3.480 0.625; C 6.277 2.826 -0.609; C 5.220 2.045 -1.077; O 3.014 0.503 -1.935; H 3.038 2.473 1.517; H 4.926 3.864 2.353; H 7.002 4.091 0.990; H 7.186 2.926 -1.207; H 5.296 1.533 -2.037; O -1.626 -0.918 -0.497; O -0.473 1.581 -1.028; O -0.558 0.665 1.704; O 0.730 -0.842 -1.973; O 0.989 -1.499 0.710; H -2.160 -0.636 -1.286; H 1.637 -0.462 -2.119; H -1.371 1.237 1.766; H 0.019 2.292 -1.517; H 0.196 -0.559 -2.758; H 1.656 -2.112 0.283; O -2.936 -0.036 -2.700; H -3.489 -0.680 -3.166; H -2.159 0.116 -3.284; O 1.724 1.745 -4.129; H 2.288 1.315 -3.451; H 2.298 1.905 -4.893; O 2.690 -3.196 -0.417; H 3.372 -2.728 -0.953; H 2.094 -3.636 -1.070; O -2.872 2.082 1.656; H -2.846 2.972 2.039; H -3.038 2.222 0.695; O -3.000 2.382 -1.146; H -2.048 2.094 -1.079; H -3.394 1.644 -1.648; O -2.079 4.260 -3.021; H -2.510 3.623 -2.404; H -2.374 3.989 -3.904; O -1.417 -3.657 -0.740; H -1.508 -2.677 -0.646; H -2.250 -3.950 -1.137; O 0.573 3.606 -2.433; H 0.981 3.092 -3.163; H -0.314 3.885 -2.757; O 0.842 -4.369 -2.107; H 0.836 -3.916 -2.963; H -0.003 -4.096 -1.668; O 2.881 -0.655 2.654; H 3.248 0.159 2.279; H 2.194 -0.924 2.007; O -0.544 0.177 -4.156; H 0.212 0.803 -4.277; H -0.537 -0.393 -4.941; O 4.610 -1.778 -1.858; H 4.131 -0.931 -1.991; H 4.758 -2.124 -2.751"}], "run_times": ["a search by a learned potential (OrbMol-v2, with a cheap continuum), with single points by B3LYP-D4 in C-PCM water in PySCF, 3 runs (3 to 15 atoms): 18 to 91 s each on 8 vCPUs (AMD EPYC, Intel Xeon).", "relaxation of the likeliest forms by B3LYP-D4 in C-PCM water, in PySCF (14 atoms): 387 s on 8 vCPUs (AMD EPYC).", "a search by a learned potential (OrbMol-v2, with a cheap continuum), with single points and forces by B3LYP-D4 in C-PCM water in PySCF, 2 runs (20 to 29 atoms): 181 to 1,624 s each on 8 vCPUs (AMD EPYC).", "relaxation of the likeliest forms by B3LYP-D4 in C-PCM water, in PySCF, 3 runs (3 to 15 atoms): 17 to 118 s each on 4 vCPUs (AMD EPYC, Intel Xeon).", "vibrations by B3LYP-D4 in C-PCM water, in PySCF, 3 runs (3 to 15 atoms): 5 to 356 s each on 4 vCPUs (AMD EPYC, Intel Xeon).", "def2-TZVPD single points in PySCF, in four functionals in SMD water, and in ωB97M-V also in C-PCM and a vacuum, 8 runs (3 to 23 atoms): 11 to 1,254 s each on 4 vCPUs (AMD EPYC, Intel Xeon).", "vibrations by B3LYP-D4 in C-PCM water, in PySCF, 4 runs (14 to 26 atoms): 143 to 1,036 s each on 16 vCPUs (AMD EPYC, Intel Xeon).", "a search for forms with more bound waters by a learned potential (OrbMol-v2, with a cheap continuum), with single points by B3LYP-D4 in C-PCM water in PySCF, 2 runs (17 to 29 atoms): 41 to 127 s each on 8 vCPUs (AMD EPYC).", "a search of outer waters by a learned potential (OrbMol-v2, with a cheap continuum), 8 runs (50 to 62 atoms): 566 to 1,782 s each on 32 vCPUs (AMD EPYC, Intel Xeon).", "relaxation with outer waters by B3LYP-D4 in C-PCM water, in PySCF, 11 runs (50 to 51 atoms): 409 to 996 s each on 16 vCPUs (AMD EPYC, Intel Xeon).", "a search of outer waters by a learned potential (OrbMol-v2, with a cheap continuum), with a closed-shell stand-in for the centre, 5 runs (50 to 62 atoms): 758 to 1,269 s each on 32 vCPUs (AMD EPYC, Intel Xeon).", "def2-TZVPD single points in PySCF, in three functionals in SMD water, 7 runs (50 to 51 atoms): 796 to 1,424 s each on 16 vCPUs (AMD EPYC, Intel Xeon).", "vibrations with outer waters by B3LYP-D4 in C-PCM water, in PySCF, 14 runs (50 to 62 atoms): 1,121 to 2,992 s each on 32 vCPUs (AMD EPYC, Intel Xeon).", "relaxation of the likeliest forms by B3LYP-D4 in C-PCM water, in PySCF (29 atoms): 884 s on 16 vCPUs (Intel Xeon).", "def2-TZVPD single points in PySCF, in four functionals in SMD water, and in ωB97M-V also in C-PCM and a vacuum, 3 runs (26 atoms): 810 to 827 s each on 8 vCPUs (AMD EPYC, Intel Xeon).", "relaxation with outer waters by B3LYP-D4 in C-PCM water, in PySCF, 2 runs (62 atoms): 1,020 to 1,291 s each on 32 vCPUs (AMD EPYC).", "def2-TZVPD single points in PySCF, in three functionals in SMD water (62 atoms): 1,364 s on 32 vCPUs (AMD EPYC)."]}